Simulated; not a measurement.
{"formula": "K2U3Te4O18", "space_group": "P-1", "property": "effective masses", "method": {"name": "r²SCAN without spin–orbit coupling or phonons, as the bare bands' conductivity masses, averaged over each edge's carriers at 300 K", "program": "The DFT code and BoltzTraP2 26.3.1"}, "notes": ["A carrier's mass is the harmonic mean over directions.", "The distance to the next band is the least at one k-point, among the states within 0.1 eV of the edge.", "A density-of-states mass gives the effective density of states at 300 K, and can lie under the conductivity mass where a band isn't parabolic.", "Values are capped at 50 mₑ. A heavier mass is only rough, and the interpolation's noise can make it far too light.", "In reality an actinide's 5f bands are much changed by spin–orbit coupling and by correlation, which are left out, so the figures for any edge that is made of them are only a rough guide.", "Coordinates of k are in the reciprocal axes of the conventional cell.", "The remaining notes are on the crystal's structure and ground state.", "The measured crystal that matches it was made under high pressure, and may be only metastable at normal pressure.", "Where empty 5f levels set the gap, that in r²SCAN can be far narrower than a hybrid functional's, and we haven't tested it against measurement.", "With spin–orbit coupling a gap in r²SCAN is usually too narrow, so it needn't be nearer the real one than the gap without."], "caution": "Some of these results are doubtful; see the notes after them.", "values": {"electron_mass_mₑ": 49, "electron_masses_by_direction_mₑ": {"along b": 18, "at 6° from the normal to the ab plane": "over 50", "normal to the bc plane": "over 50"}, "electron_density_of_states_mass_mₑ": 19, "effective_density_of_conduction_states_at_300_K_per_cm3": 2.1e+21, "conduction_bottom_at": "zone-boundary point k = (0.5, 0, 0)", "distance_to_the_next_conduction_band_eV": 0.02, "hole_mass_mₑ": 4.5, "hole_masses_by_direction_mₑ": {"at 12° from [101]": 2.9, "at 18° from [11−1]": 5.0, "at 18° from b": 7.9}, "hole_density_of_states_mass_mₑ": 4.5, "effective_density_of_valence_states_at_300_K_per_cm3": 2.4e+20, "valence_top_at": "Γ", "distance_to_the_next_valence_band_eV": 0.08}, "structure": {"cell": {"a": 6.879, "b": 7.032, "c": 9.505, "alpha": 73.39, "beta": 80.78, "gamma": 81.97}, "sites": [["K", "2i", 0.4296, 0.2122, 0.1344], ["U", "1a", 0, 0, 0], ["U", "2i", 0.1269, 0.5413, 0.8037], ["Te", "2i", 0.2021, 0.1206, 0.5982], ["Te", "2i", 0.3279, 0.6949, 0.3739], ["O", "2i", 0.0097, 0.3045, 0.0166], ["O", "2i", 0.1071, 0.399, 0.2738], ["O", "2i", 0.104, 0.8785, 0.4001], ["O", "2i", 0.1343, 0.2149, 0.769], ["O", "2i", 0.2171, 0.8605, 0.7174], ["O", "2i", 0.2494, 0.9332, 0.0543], ["O", "2i", 0.3031, 0.5329, 0.5694], ["O", "2i", 0.3662, 0.477, 0.8733], ["O", "2i", 0.4899, 0.887, 0.3797]], "relaxed_in": "r²SCAN", "starting_structure": "a measured one from the Crystallography Open Database"}, "ground_state": {"method": "r²SCAN", "program": "dft", "energy_above_hull_meV_per_atom": 0, "magnetic_order": "none"}, "notes_on_the_results": {"notes": ["The conduction band comes within 0.02 eV of its bottom at Γ too.", "Electrons, whose edge lies at the zone-boundary point k = (0.5, 0, 0): 17.6 mₑ along b, 270 at 6° from the normal to the ab plane and 960 normal to the bc plane, with a harmonic mean of 48.8. Their band comes within 0.02 eV of that edge at Γ, where the gap counts as direct. Their density-of-states mass, with all bands and valleys, is 18.8 mₑ. At the edge's own wavevector, the next band lies 0.07 eV higher. Among the states within 0.1 eV of the edge, that vertical distance falls to about 0.02 eV.", "HSE06 puts the conduction bottom at zone-boundary point k = (0, 0.5, 0), so the electrons' masses may differ from these.", "HSE06 puts the valence top at zone-boundary point k = (0.5, 0, 0), so the holes' masses may differ from these."], "on_the_method": {"known_error": "We have no test on bands as narrow as its electrons' and holes', whose masses depend strongly on the functional, and whose real carriers often hop as small polarons."}}, "run_times": {"this_property": ["r²SCAN single point with band energies, 5 runs (27 atoms, 24 k-points): from 29 s (bands at 74 k-points) to 81 s (bands at 320 k-points) on 16 vCPUs (AMD EPYC), summing to 5.0 min.", "BoltzTraP2, band interpolation and Boltzmann transport (27 atoms, 15 bands, 501 irreducible k-points): 11 s on 4 vCPUs (AMD EPYC).", "Together these used 80 vCPU-minutes."]}}